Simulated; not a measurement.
{"step": "H2O* + O* → 2 OH*", "face": "HfSi(210)", "about": "Part of a network of reactions for the thermal atomic layer deposition of HfSi on itself. The slab was cut from the crystal at rev-vdW-DF2's lattice (a = 6.878, b = 3.778, c = 5.234 Å), and is 6.0 Å thick, with its lowest 42% of atoms held and Si outermost. In rev-vdW-DF2 it had the lowest surface energy of 39 endings of 9 low-index faces that aren't polar, each in its smallest cell, at chemical potentials midway between those of the film's equilibria with its two neighbouring solids. In rev-vdW-DF2's tests of this slab with Cl, CO and an adatom, a finer k-mesh than the energies' moved an energy of adsorption by up to 0.004 eV (0.2%), a wider cell (where the site was the same) by 0.009 eV (0.5%), and more held layers by 0.07 eV (4.1%), where the percentages are of those energies' mean size.", "method": "Plane-wave PAW DFT in our DFT code. rev-vdW-DF2 made the structures and vibrations, from starts that learned potentials proposed, and r²SCAN+rVV10, optB88-vdW and RPBE are single points on those structures. optB88-vdW is close kin to rev-vdW-DF2, so their agreement shows little, and RPBE has no dispersion, so it binds large fragments too weakly. A star marks what is adsorbed. Each fragment is alone in its cell on a clean face, where a film that grows is crowded and rough. Energies are electronic, with no zero-point energy unless they say so. The slab is Hf24Si24, with its lowest 20 atoms held, in a cell of 1.07 nm² by 22.5 Å, with a dipole correction. Its k-mesh is 2×2 shifted for structures and 3×3 for energies, which are extrapolated from a Gaussian smearing of 0.2 eV. Each energy had a search for lower electronic states. rev-vdW-DF2's also tested for a magnet, and the other methods have spin only where it found one. Wavenumbers are with the slab held still, so by the reduced mass the stretch of a bond to one of its atoms is too low, by up to about half where that atom is much the lighter. Reactants and products are each at their lowest found, and apart, from runs that aren't among those timed here. Atoms count as bonded within 1.22 times the sum of their covalent radii plus 0.1 Å, and hollows of different stacking aren't told apart.", "search": "The learned potential PET-MAD began 18 scans and 40 guesses with the bonds half made, and refined the lowest, which it also tried at 24 other places. Another learned potential climbed from 32 copies of the lowest tops. DFT tried 3 of the lowest paths, and a lower one may exist. Moves between sites and conformers are taken to be faster than the step. One calculator jumped between all these structures, which is the likely cause of any warning on its trajectory's energy.", "known_errors": ["Against 15 barriers of small molecules on Ru, Rh, Ir and NiAl, derived from measurements (three are those of functionals that match molecular beams, one of them RPBE), the mean absolute error was 0.41 eV (46% of the mean size) in rev-vdW-DF2, 0.50 (55%) in r²SCAN+rVV10, 0.35 (39%) in optB88-vdW and 0.16 (18%) in RPBE. On average rev-vdW-DF2 put the 7 from the gas 0.56 eV (77%) too low, the 5 splittings on the surface 0.29 eV (31%) too low and the 3 recombinations 0.28 eV (22%) too high. In rev-vdW-DF2, 29 differences between them of over 0.2 eV (0.87 on average) were 58% off, and 86% had the right sign. So rev-vdW-DF2 missed our pass mark (0.2 eV and 25%, with differences under 50% off and 85% right in sign). RPBE met it. Trends between faces are barely tested. No measured case had a halogen, a precursor or a large ligand, or was on Mo or a silicide.", "A random 162 steps were searched again on PET-MAD alone, about three times as hard and from another seed. In rev-vdW-DF2 its top was over 0.1 eV lower (about 14% of a typical barrier) in 24, and that much higher in 11. Only 10 of the lower ones were converged saddles that lead to the products, and those were at most 0.5 eV lower.", "As a test of the program alone, VASP made r²SCAN+rVV10 single points on the same structures for 1099 steps of smaller fragments without spin. Its barriers differed from our DFT code's by a mean 0.004 eV (0.6% of their mean size), and by at most 0.03."], "outcome": "The top is a saddle that was converged on DFT's forces, with a negative curvature along its mode. DFT relaxations from its two sides gave the structures before and after it. Those could stop at 0.05 eV/Å, so either may be a shelf and no true minimum.", "top_above_the_reactants_eV": {"rev-vdW-DF2": 0.46, "r²SCAN+rVV10": 0.51, "optB88-vdW": 0.47, "RPBE": 0.55, "range": "0.09 eV, 18% of their mean size (0.05 eV without RPBE)"}, "reaction_energy_eV": {"rev-vdW-DF2": 0.2, "r²SCAN+rVV10": 0.29, "optB88-vdW": 0.11, "RPBE": -0.06, "range": "0.35 eV, 212% of their mean size (0.18 eV without RPBE)", "signs": "differ, but only by RPBE's"}, "rates": {"about": "By transition-state theory, at kT/h over the highest in free energy of the top and the two sides, with no tunnelling, diffusion or count of equivalent paths. Where two fragments meet, a constant is per site, and is to be multiplied by both coverages. The adsorbate's atoms vibrate harmonically on a rigid slab, with imaginary modes and those under 50 cm⁻¹ raised to that, which understates the entropy of what is loosely bound.", "°C": [200, 300, 400], "forward": {"rev-vdW-DF2_zero_point_change_to_the_top_eV": -0.1, "rev-vdW-DF2_prefactor_over_the_top_at_300_°C_per_s": "1.5e+12", "log10_rate_constant_per_s": {"rev-vdW-DF2": [8.3, 9.0, 9.5], "r²SCAN+rVV10": [7.9, 8.6, 9.1], "optB88-vdW": [8.3, 8.9, 9.4], "RPBE": [7.4, 8.2, 8.8], "range": [0.9, 0.8, 0.7], "range_without_RPBE": [0.4, 0.4, 0.4]}}, "backward": {"rev-vdW-DF2_zero_point_change_to_the_top_eV": -0.02, "rev-vdW-DF2_prefactor_over_the_top_at_300_°C_per_s": "1.4e+11", "log10_rate_constant_per_s": {"rev-vdW-DF2": [8.6, 9.0, 9.2], "r²SCAN+rVV10": [9.2, 9.4, 9.6], "optB88-vdW": [7.7, 8.2, 8.5], "RPBE": [5.0, 6.0, 6.6], "range": [4.2, 3.4, 3.0], "range_without_RPBE": [1.5, 1.2, 1.1]}}}, "in_rev-vdW-DF2": {"apart": {"H2O*": "O to 1 Hf", "O*": "O to 2 Hf and 1 Si", "OH*": "O to 1 Hf"}, "along_the_path": {"before": {"eV_against_the_top_on_the_structures_mesh": -0.41, "parting_O1–H3_Å": 0.98, "forming_H3–O4_Å": 2.18, "bonded": "O to 1 Hf; O to 2 Hf and 1 Si"}, "top": {"eV_against_the_top_on_the_structures_mesh": 0.0, "parting_O1–H3_Å": 1.32, "forming_H3–O4_Å": 1.13, "bonded": "O to 1 Hf; O to 2 Hf and 1 Si"}, "after": {"eV_against_the_top_on_the_structures_mesh": -0.04, "parting_O1–H3_Å": 1.62, "forming_H3–O4_Å": 1.01, "bonded": "O to 1 Hf; O to 2 Hf and 1 Si"}}, "at_the_top": {"bonds_to_the_slab_Å": {"O1–Hf(s)": [2.09], "O4–Si(s)": [1.79], "O4–Hf(s)": [2.2, 2.48]}, "own_bonds_Å": {"O1–H2": 0.97, "H3–O4": 1.13}, "bader_charge_e": -1.47, "bader_charges_e": {"O1": -1.22, "H2": 0.58, "H3": 0.62, "O4": -1.45}, "work_function_eV": {"clean": 4.4, "with_it": 4.15}, "d_band_centre_of_the_bonded_atoms_when_clean_eV": 1.42, "largest_move_of_a_slab_atom_Å": 0.21, "wavenumbers_cm-1": "524i 112 183 262 337 448 523 614 856 1199 1612 3757", "structure_Å": "O1 0.00 0.00 1.84; H2 -0.50 -0.50 2.50; H3 1.29 -0.05 1.60; O4 2.08 0.08 0.80; Hf(s) -0.17 0.17 -0.24; Hf(s) 2.87 -1.17 -0.82; Si(s) 2.21 1.67 -0.03"}}, "run_times": ["a search for a fragment's poses with the learned potential PET-MAD (51 atoms): 102 s on 16 vCPUs (AMD EPYC).", "a search for a step's saddles with the learned potential PET-MAD (52 atoms): 645 s on 16 vCPUs (AMD EPYC).", "rev-vdW-DF2 search for a saddle and its ends in our DFT code, with the learned potential PET-MAD choosing the steps (52 atoms): 522 s on 16 vCPUs (AMD EPYC).", "rev-vdW-DF2 relaxation of a slab in our DFT code (48 atoms): 69 s on 16 vCPUs (Intel Xeon).", "rev-vdW-DF2 single point on a slab in our DFT code, with a search for lower electronic states, 3 runs (48 to 52 atoms): 25 to 248 s each on 16 vCPUs (AMD EPYC, Intel Xeon).", "r²SCAN+rVV10 single point on a slab in our DFT code, with a search for lower electronic states, 2 runs (48 to 52 atoms): 90 to 144 s each on 16 vCPUs (AMD EPYC, Intel Xeon).", "optB88-vdW single point on a slab in our DFT code, with a search for lower electronic states, 2 runs (48 to 52 atoms): 45 to 50 s each on 16 vCPUs (AMD EPYC).", "RPBE single point on a slab in our DFT code, with a search for lower electronic states, 2 runs (48 to 52 atoms): 24 to 40 s each on 16 vCPUs (AMD EPYC).", "searches for saddles and their ends with a learned potential, and not DFT (52 atoms): 9 s on one shared H100.", "rev-vdW-DF2 force constants of an adsorbate by finite differences in our DFT code (52 atoms): 313 s on 16 vCPUs (Intel Xeon)."]}